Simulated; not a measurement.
{"formula": "Ag3SeF8", "space_group": "C222", "property": "altermagnetism and spin splitting", "method": {"name": "r²SCAN", "program": "dft", "known_error": "Its classing of a given order agreed with a second analysis for all 137 antiferromagnets in our tests, so it is as sure as the calculated order and structure."}, "notes": ["These values belong to the calculated collinear order, which may well not be the real one, and another order would have others.", "The remaining notes are on the crystal's structure and ground state.", "Without a U, r²SCAN can turn an insulating oxide or halide with moments into a metal.", "r²SCAN can give a metal moments that are too large, or that the real one lacks, and can choose the wrong order."], "caution": "The crystal's structure or ground state is in some doubt; see the notes after the results.", "structure": {"cell": {"a": 5.577, "b": 10.938, "c": 6.91}, "sites": [["Ag", "2a", 0, 0, 0], ["Ag", "4k", 0.25, 0.25, 0.7607], ["Se", "2d", 0, 0, 0.5], ["F", "4g", 0, 0.1954, 0], ["F", "4h", 0, 0.1817, 0.5], ["F", "8l", 0.2373, 0.0118, 0.7028]], "relaxed_in": "r²SCAN", "starting_structure": "a calculated one from the Alexandria database"}, "values": {"is_altermagnet": false, "largest_spin_moment_within_a_sphere_μB": 0.28}, "ground_state": {"method": "r²SCAN", "program": "dft", "energy_above_hull_meV_per_atom": 112, "magnetic_order": "antiferromagnetic", "kind_of_order_is_decided_in_this_method": false}, "notes_on_the_results": {"notes": ["In the calculated order, spins are parallel out to 4.33 Å, and opposed in all of the Ag2–Ag2 pairs at 4.56 Å and in none of the Ag1–Ag2 pairs at 5.26 Å. An element's sites are numbered as they come in the structure. The real crystal's pattern can be another.", "It isn't an altermagnet, since a translation takes one spin's atoms to the other's, which makes the two spins' bands the same at every k-point. None of the orders that were searched is one.", "The remaining notes are on the crystal's structure and ground state.", "The magnetic order is undecided, since the lowest states are too close to rank with confidence.", "The ground state's Fermi level lies about 0.2 eV below a gap of about 2.8 eV, with 2 holes between them for every 24 atoms."]}}